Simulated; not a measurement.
{"formula": "Ag2O3", "space_group": "Fdd2", "property": "point defect", "of": {"defect": "S on O's site", "site": ["O", "16b", 0.0173, 0.3323, 0.1199]}, "method": {"name": "r²SCAN supercell at one k-point, searched from several starting structures in PBEsol, corrected for its size, and set against HSE06's band edges", "program": "VASP 6.6.1, with our DFT code for the band edges and the permittivity, and pydefect 0.10.1 for the correction"}, "notes": ["An electron that might trap itself beside it wasn't sought. Only the nearest neighbours are listed, so longer bonds may be left out.", "The remaining notes are on the crystal's structure and ground state.", "In our tests on oxides and fluorides of Cu or Ag that is beyond divalent, the gap in r²SCAN was typically 45 to 65% narrower than HSE06's, which may itself be too wide."], "caution": "Some of these results are doubtful; see the notes after them.", "structure": {"cell": {"a": 10.495, "b": 12.902, "c": 3.695}, "sites": [["Ag", "16b", 0.1175, 0.2035, 0], ["O", "8a", 0, 0, 0.0864], ["O", "16b", 0.0173, 0.3323, 0.1199]], "relaxed_in": "r²SCAN", "starting_structure": "a measured one from the Crystallography Open Database"}, "values": {"stable_charges": null, "transition_levels": null, "formation_energy_with_fermi_level_at_valence_band_top_eV": null, "formation_energy_with_fermi_level_in_mid_gap_eV": null}, "ground_state": {"method": "r²SCAN", "program": "our DFT code", "energy_above_hull_meV_per_atom": 86, "magnetic_order": "none"}, "notes_on_the_results": {"notes": ["Charges from +2 to −2 were calculated, in a supercell of 80 atoms whose images lie 10.5 Å apart. There, at one mean-value k-point, away from Γ, VASP relaxed 18 defect structures with PBEsol, and then, with r²SCAN, the best at each charge that the defect held. A relaxation stops, often at its first step in the second functional, once it is predicted to gain under 4 meV more in the first or 8 meV in the second, and that gain is counted. One that runs out of steps may have up to 50 meV left. The size correction (after Kumagai and Oba) uses a static permittivity of 9.2 to 15.6 by axis. Of two sites it is on the one that is lowest at a charge of 0, by 0.02 eV in PBEsol. Its other charges were started only there, and on another site its levels may differ.", "The band edges are HSE06's, by our DFT code, 1.8 eV apart. Aligned by the mean electrostatic potential, HSE06's valence-band top lies 0.86 eV below r²SCAN's, and its conduction-band bottom 0.21 eV above r²SCAN's, whose gap is 0.68 eV with the supercell's settings. Unless it is said below, a deep level stays put while those edges move, so its depth changes by that edge's shift.", "The defect's levels aren't settled, since the search for a trapped hole found only one that has at most a quarter of its orbital on any one atom, and whose depth this method can't give.", "What follows is what came out all the same, and none of it is settled. As the Fermi level rises through the gap, the defect's charge goes from +2 to +1, then 0. (+2/+1) lies 1.12 eV above the valence-band top and 0.63 eV below the conduction-band bottom. (+1/0) lies 1.16 eV above the valence-band top and 0.59 eV below the conduction-band bottom. At a charge of +1 the electron has a wide orbital made of the band's own states, so that electron's energy is counted from the conduction-band bottom, and moves with it from r²SCAN to HSE06.", "At a charge of 0, it has 4 Ag at 2.25 to 2.67 Å, where O had 4 Ag at 2.02 to 2.73 Å, and lies 0.3 Å off the site. At a charge of +1, with one unpaired electron, it has 1 O at 1.55 Å, where O had 3 Ag at 2.02 to 2.05 Å (of which 3 Ag are now 2.25 to 3.10 Å away), and lies 0.5 Å off the site, and one Ag atom has moved 1.3 Å away from the defect's site. At a charge of +2, it has 1 O at 1.56 Å and 1 Ag at 2.25 Å, where O had 3 Ag at 2.02 to 2.05 Å (of which 2 Ag are now 2.37 to 3.10 Å away), and lies 0.5 Å off the site, and one Ag atom has moved 1.3 Å away from the defect's site.", "Formation energy, not settled: 6.83 eV with the Fermi level in mid-gap (5.08 eV at the valence-band top and 7.36 eV at the conduction-band bottom), with chemical potentials, counted from the elements at 0 K, of −6.28 eV for S and 0.00 eV for O, in equilibrium with solid AgO from the Materials Project and solid Ag₂SO₄ from the Materials Project. By these energies the crystal can't form from O₂ at 1000 K and 1 bar (−1.10 eV for O), so, of the growths that its competing phases allow, the one that needs the least of that gas is taken, whether or not it is the best. These energies put the crystal 80 meV per atom above its competing phases of other formulas, so it is taken as level with them, which narrows the chemical potentials' range or fixes them.", "At a charge of +1 the defect can capture a hole from the valence-band top, which frees 1.12 eV. Its luminescence isn't settled, since its levels aren't, so these numbers are only for information. The atoms then move, by 1.1 amu^½ Å in mass-weighted distance, and give 0.06 eV to phonons, so the emission peaks at 1.06 eV. They relax too little within the cell for the phonons' energy to be told from noise, but by a classical estimate the band is 0.13 eV wide at half its height at 300 K. As it came, that energy is 48 meV, for a Huang–Rhys factor of 1.3, which is only for information. The two states' parabolas cross 4.7 eV up, which is the classical barrier to capture without light. Any error in HSE06's gap passes into these energies.", "These further numbers aren't settled. At a charge of +1 the search for a trapped hole found one that is bound by 0.09 eV, but only 14% of it lies on its leading atom. The distortion that traps the hole costs 0.11 eV, so that its light would peak at 1.55 eV."], "on_the_method": {"known_error": "This sort of defect wasn't checked systematically, but donors' levels deeper than 0.1 eV were 0.4 eV from measured ones on average, and anion vacancies' 0.6 eV; formation energies were 0.5 eV off for Schottky and Frenkel pairs, nearly all in halides, and a like calculation of neutral oxygen vacancies was 0.8 eV off."}}, "run_times": {"this_property": ["Our DFT code, r²SCAN single point (10 atoms, 81 k-points): 11 s on 4 vCPUs (AMD EPYC).", "Our DFT code, HSE06 single point with band energies (10 atoms, 192 k-points, bands at 5 k-points): 1.9 min on 16 vCPUs (AMD EPYC).", "Our DFT code, r²SCAN single point with band energies (10 atoms, 192 k-points, bands at 4 k-points): 13 s on 4 vCPUs (AMD EPYC).", "Our DFT code, r²SCAN DFPT Γ-point phonons, permittivity and Born charges with their ground state (10 atoms, 192 k-points, further k-points of its own for the field's response): 2.8 min on 4 vCPUs (Intel Xeon Platinum 8488C).", "pydefect, finite-size charge corrections, 20 runs: 2 to 3 s each on 4 vCPUs (Intel Xeon), summing to 42 s.", "Its runs, timed or not, include those on the perfect crystal, and any on an element, but not those behind its hull of competing phases."]}}